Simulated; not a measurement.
{"formula": "Na4Fe2(PO4)3", "space_group": "R-3c", "property": "effective masses", "method": {"name": "r²SCAN+U without spin–orbit coupling or phonons, as the bare bands' conductivity masses, averaged over each edge's carriers at 300 K", "program": "The DFT code and BoltzTraP2 26.3.1"}, "notes": ["A carrier's mass is the harmonic mean over directions.", "The distance to the next band is the least at one k-point, among the states within 0.1 eV of the edge.", "The moments are held in their order, which a real crystal may have lost at 300 K. Another order, even of nearly the same energy, can halve or double a heavy mass.", "Values are capped at 50 mₑ. A heavier mass is only rough, and the interpolation's noise can make it far too light.", "These masses can depend strongly on the U, and with the same U two codes differed by a quarter in one of our tests. Real carriers in such a crystal may hop as small polarons, which are left out.", "Coordinates of k are in the reciprocal axes of the conventional cell.", "The remaining notes are on the crystal's structure and ground state.", "In our tests on oxides, the gap in r²SCAN with a U missed measured ones by 0.5 eV on average, and was about as often too wide as too narrow.", "r²SCAN+U can choose the wrong magnetic order, or give one to a crystal that really has none."], "caution": "Some of these results are doubtful; see the notes after them.", "values": {"electron_mass_mₑ": "over 50", "electron_masses_by_direction_mₑ": {"in the ab plane": "over 50", "along c": "over 50"}, "electron_density_of_states_mass_mₑ": 16, "effective_density_of_conduction_states_at_300_K_per_cm3": 1.6e+21, "conduction_bottom_at": "zone-boundary point k = (0, 0, 1.5)", "distance_to_the_next_conduction_band_of_its_spin_eV": 1.76, "hole_mass_mₑ": "over 50", "hole_masses_by_direction_mₑ": {"in the ab plane": "over 50", "along c": "over 50"}, "hole_density_of_states_mass_mₑ": 25, "effective_density_of_valence_states_at_300_K_per_cm3": 3.1e+21, "valence_top_at": "zone-boundary point k = (0, 0, 1.5)", "distance_to_the_next_valence_band_of_its_spin_eV": 1.99}, "structure": {"cell": {"a": 8.972, "c": 21.062}, "sites": [["Na", "6b", 0, 0, 0], ["Na", "18e", 0.3647, 0, 0.25], ["Fe", "12c", 0, 0, 0.1489], ["P", "18e", 0.7011, 0, 0.25], ["O", "36f", 0.0101, 0.2061, 0.6903], ["O", "36f", 0.016, 0.1873, 0.4172]], "relaxed_in": "r²SCAN+U (U = 2.5 eV on Fe)", "starting_structure": "a measured one from the Crystallography Open Database"}, "ground_state": {"method": "r²SCAN+U", "program": "dft", "energy_above_hull_meV_per_atom": 14, "magnetic_order": "antiferromagnetic"}, "notes_on_the_results": {"notes": ["Electrons, whose edge lies at the zone-boundary point k = (0, 0, 1.5): 170 mₑ in the ab plane and 75 along c, with a harmonic mean of 120. Their density-of-states mass, with all bands and valleys, is 15.8 mₑ. At the edge's own wavevector, the next band of its spin lies 1.83 eV higher. Among the states within 0.1 eV of the edge, that vertical distance falls to about 1.76 eV.", "Holes, whose edge lies at the zone-boundary point k = (0, 0, 1.5): 660 mₑ in the ab plane and 250 along c, with a harmonic mean of 430. Their density-of-states mass, with all bands and valleys, is 24.9 mₑ. At the edge's own wavevector, the next band of its spin lies 2.08 eV lower. Among the states within 0.1 eV of the edge, that vertical distance falls to about 1.99 eV.", "The gap of these bands, 0.19 eV, is well under HSE06's, 0.41, but HSE06 can overstate the gaps of such compounds, so either may be the nearer.", "The real crystal may be a metal, without these band edges."], "on_the_method": {"known_error": "We have no test on magnets or on bands as narrow as its electrons' and holes', whose masses depend strongly on the functional and the U, and whose real carriers often hop as small polarons."}}, "run_times": {"this_property": ["r²SCAN+U single point with band energies, 5 runs (42 atoms, 108 k-points, spin-polarised): from 31 s (bands at 1 k-point) to 7.2 min (bands at 320 k-points) on 16 vCPUs (AMD EPYC), summing to 15 min.", "BoltzTraP2, band interpolation and Boltzmann transport (42 atoms, 4 bands, 19 irreducible k-points): 2 s on 4 vCPUs (AMD EPYC).", "Together these used 3.9 vCPU-hours."]}}